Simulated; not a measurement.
{"formula": "Ca2Au4Al5", "space_group": "Fmmm", "property": "optical response and colour of a metal", "method": {"name": "r²SCAN", "program": "dft", "known_error": "In our tests on 21 metals, its reflectance near 633 nm missed the measured one by 4 percentage points in the median, but by 19 to 28 in copper, TiN and AuAl₂, and in an earlier test by 38 in VN."}, "notes": ["The spectrum is that of independent particles, without local fields or spin–orbit coupling. The free electrons' damping isn't calculated, but taken as 0.1 eV. The transitions between bands are smeared by 0.1 eV, and their lifetimes, which would smooth peaks and dips, are left out.", "A reflectance is a flat surface's at normal incidence, and the colour is that of its mirror reflection in daylight. They and ε are means over polarisations. The film is free-standing and has that mean ε, and the sunlight is AM1.5G. The sphere is far smaller than the wavelength, and a value for a range is a mean over photon energy.", "r²SCAN puts the filled d bands of Au too high, so any transitions from them begin too low, in a true metal by some tenths of an eV.", "The lowest plasmon is taken as the first energy at which ε₁ rises through zero with an ε₂ under 2, or under 5 if that zero is sharp. The strongest peak of energy loss can lie far higher. Over 8 eV ε₁ often grazes zero, so the plasmon can be many eV wide, and another zero could have counted. Its energy hasn't been tested against measurement."], "values": {"unscreened_plasma_energy_of_free_electrons_eV": 4.11, "least_unscreened_plasma_energy_over_polarisations_eV": 3.25, "polarisation_of_plasmon_and_onset": "along b", "lowest_plasmon_eV": 11.99, "interband_onset_eV": null, "reflectance_percent": {"450 nm": 58, "550 nm": 61, "633 nm": 62, "650 nm": 62}, "permittivity_at_633_nm": {"ε1": -7.1, "ε2": 23}, "interband_ε2": {"0.5 eV": 84, "0.75 eV": 42, "1 eV": 37, "1.25 eV": 30, "1.5 eV": 26, "2 eV": 22, "3 eV": 10, "5 eV": 4.8}, "plasmonic_quality_−ε1/ε2_at_633_nm": 0.31, "colour_CIELAB": {"L*": 82, "a*": 0, "b*": 3, "C*": 3}, "sunlight_absorbed_by_an_opaque_piece_percent": 36, "daylight_through_a_10_nm_film_percent": 22, "width_of_hyperbolic_range_eV": 0.0, "absorption_of_a_small_sphere_in_water_um2_per_um3": {"400 to 700 nm": 18, "700 to 1350 nm": 4.9}, "mean_interband_ε2_from_800_to_2500_nm": 39}, "structure": {"cell": {"a": 5.487, "b": 9.595, "c": 16.627}, "sites": [["Ca", "8i", 0, 0, 0.3757], ["Au", "16m", 0, 0.1596, 0.131], ["Al", "4a", 0, 0, 0], ["Al", "8e", 0.25, 0.25, 0], ["Al", "8f", 0.25, 0.25, 0.25]], "relaxed_in": "r²SCAN", "starting_structure": "a calculated one from the Alexandria database"}, "ground_state": {"method": "r²SCAN", "program": "dft", "energy_above_hull_meV_per_atom": 79, "magnetic_order": "none"}, "notes_on_the_results": {"notes": ["The free electrons' plasma energy is 4.11 eV (4.3 along a, 4.6 along b and 3.3 along c). The plasmon is given for light polarised along b, where the crystal conducts best. That polarisation's ε₁ first rises through zero at 8.48 eV, but with an ε₂ of 2.4 that is too damped to count as a plasmon. With such a loss a zero counts only if its width is under a fifth of its energy, and this one's width is 4.90 eV. The lowest zero that is sharp, or has little loss, is the plasmon at 11.99 eV.", "For light polarised along b, the ε₂ of the transitions between bands is already over 1 at 0.3 eV, the lowest energy that is looked at, so no onset is given. A clear window, in which it stays under 1 just above the plasmon, is looked for only where the plasmon lies under 5 eV.", "At 633 nm, depending on the polarisation, it reflects 64% along a, 56% along b and 65% along c, a contrast of 9 points.", "The absorption of a small sphere of it in water has no strong, clear peak between 0.5 and 5 eV, but rises to 108 μm² per μm³ by 5 eV. The sphere's plasmon needs ε₁ near −3.5 and a small ε₂.", "From 1.12 eV to 1.72 eV, ε₁ is negative for one polarisation and positive for another, and that is the widest of several such stretches. But to count as hyperbolic it has to be larger in size than ε₂ in both, and no such range is 0.05 eV wide. Within that stretch it comes nearest at 1.24 eV, where ε is −2.4 + 32i along a, −21 + 25i along b and 3.6 + 36i along c."]}, "run_times": {"this_property": ["r²SCAN single point with independent-particle optics (11 atoms, 320 k-points, 160-point k-mesh for the optics, 131 bands, k·p interpolation between the k-points): 3.0 min on 4 vCPUs (Intel Xeon)."]}}